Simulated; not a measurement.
{"formula": "Ca2VN3", "space_group": "Cmc2_1", "property": "orbital make-up of the electronic states", "method": {"name": "r²SCAN, with Löwdin's projections of the states", "program": "our DFT code", "known_error": "In our tests on 61 crystals, our DFT code and VASP agreed within 0.05 eV on a centre and 1 point on a share nine times in ten, but another choice of orbitals often changes a share by 10 to 60% of itself, and typically moves a centre by 0.1 eV, or by 0.3 for an early metal's d and 0.7 for a metal's p."}, "notes": ["Our DFT code projects the states on free atoms' orbitals, made orthogonal by Löwdin's method, and our own script averages over energy, so counts and shares are approximate.", "A shell's centre is the mean energy of the middle 80% of its filled states, over all its element's atoms, and its marks are the means around their 10% and 90% points. Its count includes its share of the bonds, so a formally empty shell has one too.", "What a shell has below the lowest energy that is counted, as in the 2s bands of N, O and F, is left out, so its count can be short.", "Energies are from the valence-band top, and states are counted down to −12 eV. A shell may have gaps between its marks, so its centre is a mean and needn't be a level. Weight in a distant band can pull a mark far out, and the centre too.", "The shares of the highest filled and the lowest empty state are means over any states that are degenerate with them. Those within 0.3 eV can differ, since a flatter band nearby can outweigh that state.", "The rest of the states lies in shells that aren't named, such as most elements' outer s, or in no orbital, as between the atoms. Most metals' empty p shells aren't projected on, so their neighbours' counts and shares take in part of that weight.", "The empty d shell of Ca is projected on for the shares, and not for the counts.", "The d shell of Ca is wide enough to take in part of the neighbours' states, so its weight in the filled states can be too high.", "The remaining notes are on the crystal's structure and ground state.", "The gap in r²SCAN is typically 20 to 30% too narrow, by our tests."], "caution": "The crystal's structure or ground state is in some doubt; see the notes after the results.", "structure": {"cell": {"a": 10.998, "b": 6.389, "c": 5.137}, "sites": [["Ca", "8b", 0.1598, 0.1748, 0], ["V", "4a", 0, 0.342, 0.4656], ["N", "4a", 0, 0.3947, 0.1184], ["N", "8b", 0.1363, 0.1962, 0.5207]], "relaxed_in": "r²SCAN", "starting_structure": "a guess, made by putting other elements into another crystal's structure, and relaxing or resizing it with learned potentials"}, "values": {"filled_shells": {"V 3d": {"electrons_per_atom": 3.2, "centre_eV": -2.75, "lower_mark_eV": -3.6, "upper_mark_eV": -1.7}, "N 2p": {"electrons_per_atom": 4.4, "centre_eV": -1.9, "lower_mark_eV": -3.4, "upper_mark_eV": -0.4}}, "shares_within_0.3_eV_of_the_valence_band_top_percent": {"N 2p": 86, "Ca 3d": 10, "V 3d": 1, "the rest": 3}, "shares_within_0.3_eV_of_the_conduction_band_bottom_percent": {"V 3d": 71, "N 2p": 14, "Ca 3d": 11, "the rest": 4}, "shares_of_the_highest_filled_state_percent": {"N 2p": 89, "Ca 3d": 8, "the rest": 2}, "shares_of_the_lowest_empty_state_percent": {"V 3d": 73, "Ca 3d": 13, "N 2p": 11, "the rest": 4}}, "ground_state": {"method": "r²SCAN", "program": "our DFT code", "energy_above_hull_meV_per_atom": 50, "magnetic_order": "none"}, "notes_on_the_results": {"notes": ["The remaining notes are on the crystal's structure and ground state.", "The crystal lies 50 meV per atom above another structure of this formula, a measured one (COD 8100807) in space group C2/c."]}, "run_times": {"this_property": ["Our DFT code, r²SCAN single point with density of states, 2 runs (12 atoms, 5×5×5 k-mesh, 1,100-point k-mesh for the density of states): 27 to 35 s each on 16 vCPUs (Intel Xeon).", "Of these, the runs added for the analysis of the shells (methods run: r²SCAN) used 7.2 vCPU-minutes.", "Of these, the runs added for the analysis of the band edges (methods run: r²SCAN) used 9.3 vCPU-minutes.", "A calculation may also rest on runs that weren't added for it."]}}